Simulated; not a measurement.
{"property": "formation energy and charge levels of a defect in a 2D semiconductor or insulator", "host": "monolayer GaSe (GaSe type)", "formula": "GaSe", "defect": "Te on a site of Se", "symbol": "Te_Se", "series": ["Atoms on a site of Se, in monolayer GaSe, with what is put in changing", "Monolayers with Te on the site of an anion, with the host changing"], "method": "Plane-wave PAW DFT in our DFT code, on a free-standing monolayer that repeats only in its plane, with no symmetry and no vibrations. r²SCAN+rVV10 made 61 rough relaxations in a cell of 48 sites at one k-point, from different sites, remade bonds, random moves and net spins, and from the lowest neutral shapes among 120 relaxations in the learned potential PET-MAD and in another. r²SCAN+rVV10 relaxed the lowest few at each charge in the main cell of 144 sites at Γ, and HSE06, which has no dispersion here, relaxed the lowest few of those, and each charge's shape at the next. r²SCAN+rVV10 also tried HSE06's lowest. rev-vdW-DF2 relaxed only r²SCAN+rVV10's lowest, or failing that HSE06's. Each of these three functionals has its own lattice, which is held. Forces were brought under 0.025 eV/Å. The charges from −2 to +2 were tried. The screened hybrid is a single point on HSE06's structure. It is r²SCAN with a share of exact exchange that follows the sheet's calculated screening, from 13% at short range to 100% at long range. Spin–orbit coupling is only in the values that name it, which are single points with any moment along the normal. Each listed charge's lowest state in the main cell was tested by our DFT code's search for lower electronic states. A charged cell is corrected to a lone defect by our own form of the dielectric-slab correction (after Komsa and others, Phys. Rev. X 4, 031044), with r²SCAN+rVV10's static polarisabilities and the far atoms' potentials.", "lab_check_and_known_error": "This kind missed its lab check for levels, sites and ionisation energies, and passed it for the type of doping. The levels were measured by tunnelling in Mo and W dichalcogenides on substrates, while these sheets are free, and are themselves uncertain by 0.1 to 0.35 eV. With spin–orbit shifts added, HSE06's one-electron levels missed 21 measured depths by 0.30 eV on average (14% of the gap, against a mark of 10%), mostly by being shallower, and ordered 87% of clearly different pairs rightly. Its charge transition levels missed 12 by 0.29 eV (15%), the screened hybrid's by 0.27 (14%), and both ordered only 55% rightly. HSE06 had the measured type of doping in 24 of 26 cases, and the site, shape or spin in 10 of 14, some of them measured on thicker crystals, and two hosts' ionisation energies missed by 3% on average. Before doubtful measurements were set aside those were 25 of 29, 10 of 15 and, for three hosts, 6%. No formation energy was checked against a measurement. In r²SCAN+rVV10, and mostly in Mo and W dichalcogenides, a cell about twice as large moved formation energies and levels by 0.02 eV on average (under 1% of the mean energy or gap), though a shallow carrier's can move by 0.2. In that functional VASP repeated 49 formation energies to 0.02 eV on average (0.7% of their mean size), and 99 levels to under 0.01 eV (0.3% of the gap). In 59 cases from across this kind, a search with three times the starts found an HSE06 state that was over 0.1 eV lower (4% of a typical gap) at 10 of 195 charges, by up to 0.85 eV, though at none in a Mo or W dichalcogenide.", "definitions": "A defect counts as named while its guests stay near their sites and no other atom leaves its own by most of a bond. Other defects of the same atoms, such as swaps, weren't searched in full. Charge transition levels are thermodynamic, between the lowest shapes and spins found at each charge, and include the weakly screened energy of charging a sheet in vacuum. Of the band gaps, only the screened hybrid's and G₀W₀'s have that energy too, so a level just beyond another method's edge (a negative depth) can be inside a free sheet's gap. The screened hybrid's depths can be a few tenths of an eV too large, as its gap is mostly wider than G₀W₀'s and lacks spin–orbit coupling. A substrate or a dielectric would narrow the gap, and make donors and acceptors shallower. A carrier spreads over the cell if its mean weight on the outer half of the atoms is over 60% of that on all. A charge that is only such a carrier isn't counted, and a method that doesn't hold a charge has no value for its levels. A defect that is positive at mid-gap acts as a donor, and one that is negative as an acceptor, while a neutral one may still be a deep trap. There two charges are given where a level lies within 0.1 eV, and a neutral defect's spread carrier counts as given up. The screening length is 2π times the in-plane polarisability. One-electron levels are Kohn–Sham eigenvalues above that method's valence band, aligned by the far atoms with no charge correction. They're among the ten bands on either side of the last filled one, less those that spread over the cell. Without spin or spin–orbit coupling each holds two electrons. HSE06's solid reservoirs have r²SCAN+rVV10's cells, which are scaled to its own minimum unless they hold layers, chains or molecules. In a limit that is rich in one of the host's elements, the monolayer sets the other's, and no further compound is considered. A method in which the monolayer is unstable against its elements has no such limits. Heights count from the bent sheet, and nearest atoms are in Å from the defect's middle, with z along the normal. Moments are Hirshfeld's. A small v is a vacancy.", "notes": ["In HSE06 the level to the charge +2 lies well inside the valence band, and isn't listed.", "In HSE06 the level to the charge -2 lies well inside the conduction band, and isn't listed.", "In the screened hybrid the charge +1 isn't listed as stable, since it's the lowest only at Fermi levels where the perfect sheet itself traps carriers, or within 0.05 eV of those."], "host_values": {"lattice_constants_Å": {"HSE06": [3.776], "r²SCAN+rVV10": [3.751], "rev-vdW-DF2": [3.793]}, "bonds_in_HSE06_Å": {"Ga–Ga": [2.46], "Ga–Se": [2.47]}, "band_gap_eV": {"HSE06": 2.85, "screened hybrid": 3.74, "r²SCAN+rVV10": 2.59, "rev-vdW-DF2": 1.86, "r²SCAN+rVV10 with spin–orbit coupling": 2.57, "G₀W₀ from r²SCAN, on HSE06's structure": 3.68}, "valence_band_from_the_vacuum_eV": {"HSE06": -6.31, "screened hybrid": -6.79, "r²SCAN+rVV10": -6.08, "rev-vdW-DF2": -6.02, "r²SCAN+rVV10 with spin–orbit coupling": -6.06}, "static_screening_length_in_r²SCAN+rVV10_Å": 37.5, "carriers_trapped_by_the_perfect_sheet": {"about": "In the same cells and methods, the sheet with no defect was searched for a pair of holes or of electrons that traps itself, from joined atoms and broken bonds, and in HSE06 for a single carrier, from a few distortions. A positive depth means that they are lower trapped than in the band, and a negative one that the state is metastable. No barrier to trapping was calculated, and none of this was checked against a measurement.", "states": [{"carriers": "two electrons", "structure_in_HSE06": "One Ga lies 0.44 Å inwards and 0.91 Å sideways from a site of Ga, with 2 Ga at 2.42 and 2.65 Å and 2 Se at 2.49 Å. From it, that site's other neighbours are 1 Se at 3.48 Å. One Ga lies 0.45 Å inwards and 0.92 Å sideways from a site of Ga, with 2 Ga at 2.42 and 2.65 Å and 2 Se at 2.48 and 2.50 Å. From it, that site's other neighbours are 1 Se at 3.50 Å. Those two sites are 4.51 Å apart.", "transition": "(0/-2)", "below_the_conduction_band_eV": {"HSE06": -0.55, "screened hybrid": -0.11, "r²SCAN+rVV10": -0.57}}, {"carriers": "a hole", "structure_in_HSE06": "No bond is made or broken. The largest moment is 0.08 μB, on Se.", "transition": "(+1/0)", "above_the_valence_band_eV": {"HSE06": -0.27, "screened hybrid": 0.17}}, {"carriers": "two holes", "structure_in_HSE06": "Of the host's atoms, these have drawn apart: Ga–Ga from 2.46 to 4.26 Å.", "transition": "(+2/0)", "above_the_valence_band_eV": {"HSE06": -0.57, "screened hybrid": -0.21, "r²SCAN+rVV10": -0.91}}]}, "formation_energy_eV_per_formula_unit": {"HSE06": -1.42, "r²SCAN+rVV10": -1.26, "rev-vdW-DF2": -1.06}}, "formation_energy_when_neutral_eV": {"from solid Te (P3_121) and solid Se (P3_121)": {"HSE06": 0.58, "r²SCAN+rVV10": 0.64, "rev-vdW-DF2": 0.57}, "on the two limits": "They are lower bounds, since a guest's own compounds with the host's elements may form first, which can raise them by several eV.", "Ga-rich, with Te from solid Te (P3_121)": {"HSE06": -0.84, "r²SCAN+rVV10": -0.62, "rev-vdW-DF2": -0.49}, "Se-rich, with Te from solid Te (P3_121)": {"HSE06": 0.58, "r²SCAN+rVV10": 0.64, "rev-vdW-DF2": 0.57}}, "charge_with_the_Fermi_level_at_mid_gap": {"HSE06": "0", "screened hybrid": "0", "r²SCAN+rVV10": "0", "rev-vdW-DF2": "0"}, "charges_stable_within_the_gap": {"HSE06": [0], "screened hybrid": [0]}, "charge_transition_levels": [{"transition": "(+1/0)", "from_the_vacuum_eV": {"HSE06": -6.58, "screened hybrid": -6.62, "r²SCAN+rVV10": -6.39, "r²SCAN+rVV10 with spin–orbit coupling": -6.38}, "above_the_valence_band_eV": {"HSE06": -0.27, "screened hybrid": 0.17, "r²SCAN+rVV10": -0.31, "r²SCAN+rVV10 with spin–orbit coupling": -0.32}, "below_the_conduction_band_eV": {"HSE06": 3.12, "screened hybrid": 3.57, "r²SCAN+rVV10": 2.9, "r²SCAN+rVV10 with spin–orbit coupling": 2.89}, "notes_on_the_results": {"caution": ["In HSE06 and the screened hybrid the perfect sheet's own level for trapped holes is deeper than this one or within 0.2 eV of it, so in this step the defect holds them little better, if at all."]}}, {"transition": "(0/-1)", "caution": "Some of these results are doubtful; see the notes after them.", "from_the_vacuum_eV": {"HSE06": -2.98, "screened hybrid": -2.99, "r²SCAN+rVV10": -3.07, "r²SCAN+rVV10 with spin–orbit coupling": -3.07}, "above_the_valence_band_eV": {"HSE06": 3.33, "screened hybrid": 3.81, "r²SCAN+rVV10": 3.01, "r²SCAN+rVV10 with spin–orbit coupling": 2.99}, "below_the_conduction_band_eV": {"HSE06": -0.48, "screened hybrid": -0.07, "r²SCAN+rVV10": -0.42, "r²SCAN+rVV10 with spin–orbit coupling": -0.42}, "notes_on_the_results": {"caution": ["In HSE06 and the screened hybrid the perfect sheet's own level for trapped electrons is deeper than this one or within 0.2 eV of it, so in this step the defect holds them little better, if at all. At the charge -1 the carrier is lower when spread over the cell in HSE06 and r²SCAN+rVV10, where a higher state that holds it is counted."]}}], "agreement_of_the_methods": "HSE06, r²SCAN+rVV10 and rev-vdW-DF2 agree on the sign of the formation energy from the elements, and span 0.07 eV, or 11% of the largest. HSE06, screened hybrid, r²SCAN+rVV10 and rev-vdW-DF2 agree on its charge at mid-gap. From the vacuum, the 3 functionals' (+1/0) levels span 0.23 eV, or 8% of HSE06's gap. From the vacuum, the 3 functionals' (0/-1) levels span 0.09 eV, or 3% of HSE06's gap.", "states": [{"charge": 1, "method": "HSE06", "net_spin_μB": 1, "structure": "One Te lies 0.26 Å outwards from a site of Se, with 3 Ga at 2.63 (×2) and 2.65 Å.", "largest_moments_μB": ["Se 0.08", "Se 0.08", "Se 0.08", "Se 0.08", "Se 0.07", "Ga 0.07", "Ga 0.07"], "Bader_charges_e": ["Te -0.49"], "one_electron_levels_in_the_gap_eV": {"HSE06": ["0.24: down, empty, 63% on Se, 36% on Ga"], "r²SCAN+rVV10 with spin–orbit coupling": ["0.04: empty"]}, "charge_correction_eV": 0.74, "nearest_atoms": ["Te 0.00 0.00 2.68", "Ga -1.95 1.08 1.29", "Ga 1.94 1.13 1.29", "Ga -0.01 -2.25 1.30", "Se -1.91 3.31 2.33", "Se -3.84 -0.01 2.40", "Se 1.90 -3.31 2.41", "Se 3.82 0.01 2.41", "Se 1.92 3.32 2.42", "Se -1.93 -3.32 2.42"]}, {"charge": 0, "method": "HSE06", "net_spin_μB": 0, "structure": "One Te lies 0.24 Å outwards from a site of Se, with 3 Ga at 2.64 Å.", "Bader_charges_e": ["Te -0.52"], "one_electron_levels_in_the_gap_eV": {"HSE06": [], "r²SCAN+rVV10 with spin–orbit coupling": []}, "nearest_atoms": ["Te 0.00 0.00 2.67", "Ga 0.00 -2.25 1.29", "Ga 1.95 1.13 1.29", "Ga -1.95 1.13 1.29", "Se 1.92 3.32 2.42", "Se -1.92 3.32 2.42", "Se 1.92 -3.32 2.41", "Se 3.83 0.00 2.41", "Se -1.92 -3.32 2.41", "Se -3.83 0.00 2.41"]}, {"charge": -1, "method": "HSE06", "net_spin_μB": 1, "structure": "One Te lies 0.43 Å outwards and 0.11 Å sideways from a site of Se, with 3 Ga at 2.63 (×2) and 2.75 Å.", "largest_moments_μB": ["Ga 0.14", "Ga 0.14", "Te 0.13", "Se 0.07", "Se 0.07"], "Bader_charges_e": ["Te -0.53"], "one_electron_levels_in_the_gap_eV": {"HSE06": ["0.04 (×2): up, filled, 61% on Se, 36% on Ga", "2.54: up, filled, 55% on Ga, 33% on Se, 12% on Te", "0.03 (×2): down, filled, 63% on Se, 36% on Ga", "0.06: down, filled, 57% on Se, 36% on Ga, 7% on Te"], "r²SCAN+rVV10 with spin–orbit coupling": ["0.02 (×5): filled", "2.40: filled"]}, "charge_correction_eV": 0.72, "nearest_atoms": ["Te 0.00 0.00 2.89", "Ga 1.96 1.12 1.31", "Ga 0.09 -2.14 1.37", "Ga -1.81 1.15 1.37", "Se -3.75 0.06 2.45", "Se -1.83 -3.28 2.45", "Se 2.00 3.36 2.43", "Se 3.92 0.05 2.44", "Se 2.03 -3.26 2.43", "Se -1.81 3.38 2.43"]}], "run_times": ["r²SCAN+rVV10 single point in our DFT code (48 atoms): 17 s on 4 vCPUs (AMD EPYC).", "r²SCAN+rVV10 rough relaxations of the search, up to eight in turn, in our DFT code, 16 runs (48 atoms): 32 to 1,922 s each on 4 vCPUs (AMD EPYC, Intel Xeon).", "relaxations with a learned potential, and not DFT (48 atoms): 10 s on one shared H100.", "relaxations with the learned potential PET-MAD, and not DFT (48 atoms): 48 s on 16 vCPUs (Intel Xeon).", "r²SCAN+rVV10 single point in our DFT code, 6 runs (144 atoms): 64 to 547 s each on 16 vCPUs (AMD EPYC, Intel Xeon).", "r²SCAN+rVV10 relaxation in our DFT code, 11 runs (144 atoms): 155 to 603 s each on 16 vCPUs (AMD EPYC, Intel Xeon, Intel Xeon 6975P-C, Intel Xeon Platinum 8488C).", "HSE06 single point in our DFT code (144 atoms): 14 s on one H200.", "HSE06 relaxation in our DFT code, 6 runs (144 atoms): 414 to 1,475 s each on 16 vCPUs (AMD EPYC, Intel Xeon).", "HSE06 relaxation in our DFT code, 5 runs (144 atoms): 16 to 41 s each on one H100.", "HSE06 search for a lower electronic state in our DFT code, 5 runs (144 atoms): 47 to 213 s each on one H100.", "screened hybrid single point in our DFT code (144 atoms): 48 s on one H200.", "screened hybrid single point with a search for a lower electronic state in our DFT code, 5 runs (144 atoms): 64 to 165 s each on one H100.", "rev-vdW-DF2 single point in our DFT code (144 atoms): 47 s on 16 vCPUs (AMD EPYC).", "rev-vdW-DF2 relaxation with a search for a lower electronic state in our DFT code, 5 runs (144 atoms): 61 to 400 s each on 16 vCPUs (AMD EPYC, Intel Xeon).", "r²SCAN+rVV10 search for a lower electronic state in our DFT code, 4 runs (144 atoms): 190 to 764 s each on 16 vCPUs (AMD EPYC, Intel Xeon).", "r²SCAN+rVV10 spin–orbit single point in our DFT code (144 atoms): 16 s on one H200.", "r²SCAN+rVV10 spin–orbit single point with a search for a lower electronic state in our DFT code, 4 runs (144 atoms): 17 to 63 s each on one H100."]}